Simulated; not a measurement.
{"step": "CuCl* + SiH3* → Cu* + SiH3Cl*", "face": "Cu(111)", "about": "Part of a network of reactions for the thermal atomic layer deposition of Cu on itself. The slab was cut from the crystal at rev-vdW-DF2's lattice (a = 3.608 Å), and is 6.2 Å thick, with its lowest 50% of atoms held. In rev-vdW-DF2's tests of this slab with Cl, CO and an adatom, a finer k-mesh than the energies' moved an energy of adsorption by up to 0.02 eV (1.4%), a wider cell (where the site was the same) by 0.03 eV (2.2%), and more held layers by 0.04 eV (3.0%), where the percentages are of those energies' mean size.", "method": "Plane-wave PAW DFT in our DFT code. rev-vdW-DF2 made the structures and vibrations, from starts that learned potentials proposed, and r²SCAN+rVV10, optB88-vdW and RPBE are single points on those structures. optB88-vdW is close kin to rev-vdW-DF2, so their agreement shows little, and RPBE has no dispersion, so it binds large fragments too weakly. A star marks what is adsorbed. Each fragment is alone in its cell on a clean face, where a film that grows is crowded and rough. Energies are electronic, with no zero-point energy unless they say so. The slab is Cu64, with its lowest 32 atoms held, in a cell of 0.90 nm² by 22.5 Å, with a dipole correction. Its k-mesh is 2×2 shifted for structures and 4×4 shifted for energies, which are extrapolated from a Gaussian smearing of 0.2 eV. Each energy had a search for lower electronic states. rev-vdW-DF2's also tested for a magnet, and the other methods have spin only where it found one. Wavenumbers are with the slab held still, so by the reduced mass the stretch of a bond to one of its atoms is too low, by up to about half where that atom is much the lighter. Reactants and products are each at their lowest found, and apart, from runs that aren't among those timed here. For a metal complex that any cycle doses, a whole silane, H2, O2, O3 and N2O, that is only among the forms in which it lands from the gas. Atoms count as bonded within 1.22 times the sum of their covalent radii plus 0.1 Å, and hollows of different stacking aren't told apart.", "search": "The learned potential PET-MAD began 18 scans and 40 guesses with the bonds half made, and refined the lowest. Another learned potential climbed from 32 copies of the lowest tops. DFT tried 1 of the lowest paths, and a lower one may exist. Moves between sites and conformers are taken to be faster than the step. One calculator jumped between all these structures, which is the likely cause of any warning on its trajectory's energy.", "known_errors": ["Against 15 barriers of small molecules on Ru, Rh, Ir and NiAl, derived from measurements (three are those of functionals that match molecular beams, one of them RPBE), the mean absolute error was 0.41 eV (46% of the mean size) in rev-vdW-DF2, 0.50 (55%) in r²SCAN+rVV10, 0.35 (39%) in optB88-vdW and 0.16 (18%) in RPBE. On average rev-vdW-DF2 put the 7 from the gas 0.56 eV (77%) too low, the 5 splittings on the surface 0.29 eV (31%) too low and the 3 recombinations 0.28 eV (22%) too high. In rev-vdW-DF2, 29 differences between them of over 0.2 eV (0.87 on average) were 58% off, and 86% had the right sign. So rev-vdW-DF2 missed our pass mark (0.2 eV and 25%, with differences under 50% off and 85% right in sign). RPBE met it. Trends between faces are barely tested. No measured case had a halogen, a precursor or a large ligand, or was on Mo or a silicide.", "In all 26 whole reactions that were checked against tabulated enthalpies (of metal halides, carbonyls and RuO₄), all four methods put the way from the gaseous precursor to the film too far uphill, by a mean 1.6 to 1.9 eV a molecule (47% to 57% of the mean size). Their spread doesn't show this error, and how it's shared among the steps is unknown.", "A random 162 steps were searched again on PET-MAD alone, about three times as hard and from another seed. In rev-vdW-DF2 its top was over 0.1 eV lower (about 14% of a typical barrier) in 24, and that much higher in 11. Only 10 of the lower ones were converged saddles that lead to the products, and those were at most 0.5 eV lower.", "As a test of the program alone, VASP made r²SCAN+rVV10 single points on the same structures for 1099 steps of smaller fragments without spin. Its barriers differed from our DFT code's by a mean 0.004 eV (0.6% of their mean size), and by at most 0.03."], "outcome": "The top is a saddle that was converged on DFT's forces, with a negative curvature along its mode. DFT relaxations from its two sides gave the structures before and after it. Those could stop at 0.05 eV/Å, so either may be a shelf and no true minimum. It's the highest point of a path of several stages, not all of which DFT followed.", "top_above_the_reactants_eV": {"rev-vdW-DF2": 0.57, "r²SCAN+rVV10": 0.67, "optB88-vdW": 0.62, "RPBE": 0.56, "range": "0.11 eV, 18% of their mean size (0.10 eV without RPBE)"}, "reaction_energy_eV": {"rev-vdW-DF2": 0.55, "r²SCAN+rVV10": 0.64, "optB88-vdW": 0.61, "RPBE": 0.54, "range": "0.10 eV, 17% of their mean size (0.09 eV without RPBE)", "signs": "agree"}, "rates": {"about": "By transition-state theory, at kT/h over the highest in free energy of the top and the two sides, with no tunnelling, diffusion or count of equivalent paths. Where two fragments meet, a constant is per site, and is to be multiplied by both coverages. The adsorbate's atoms vibrate harmonically on a rigid slab, with imaginary modes and those under 50 cm⁻¹ raised to that, which understates the entropy of what is loosely bound.", "°C": [200, 300, 400], "forward": {"rev-vdW-DF2_zero_point_change_to_the_top_eV": 0.0, "rev-vdW-DF2_prefactor_over_the_top_at_300_°C_per_s": "6.1e+11", "log10_rate_constant_per_s": {"rev-vdW-DF2": [5.8, 6.8, 7.5], "r²SCAN+rVV10": [4.8, 5.9, 6.8], "optB88-vdW": [5.2, 6.3, 7.1], "RPBE": [5.9, 6.9, 7.5], "range": [1.1, 1.0, 0.7], "range_without_RPBE": [1.0, 0.9, 0.7]}}, "backward": {"rev-vdW-DF2_zero_point_change_to_the_top_eV": 0.0, "rev-vdW-DF2_prefactor_over_the_top_at_300_°C_per_s": "1.8e+12", "log10_rate_constant_per_s": {"rev-vdW-DF2": [12.1, 12.2, 12.2], "r²SCAN+rVV10": [12.0, 12.1, 12.1], "optB88-vdW": [12.2, 12.2, 12.2], "RPBE": [12.1, 12.1, 12.1], "range": [0.2, 0.1, 0.1], "range_without_RPBE": [0.2, 0.1, 0.1]}}}, "in_rev-vdW-DF2": {"apart": {"CuCl*": "Cu to 3 Cu; Cl to 1 Cu", "SiH3*": "Si to 3 Cu; H to 1 Cu", "Cu*": "Cu to 3 Cu", "SiH3Cl*": "Si to 2 Cu; H to 1 Cu (×2)"}, "along_the_path": {"before": {"eV_against_the_top_on_the_structures_mesh": -0.28, "parting_Cu1–Cl2_Å": 2.29, "forming_Cl2–Si3_Å": 2.23, "bonded": "Cu to 3 Cu; Si to 3 Cu; H to 1 Cu (×2)"}, "top": {"eV_against_the_top_on_the_structures_mesh": 0.0, "parting_Cu1–Cl2_Å": 3.88, "forming_Cl2–Si3_Å": 2.11, "bonded": "Cu to 4 Cu; Si to 2 Cu; H to 1 Cu (×2)"}, "after": {"eV_against_the_top_on_the_structures_mesh": -0.02, "parting_Cu1–Cl2_Å": 4.23, "forming_Cl2–Si3_Å": 2.11, "bonded": "Cu to 3 Cu; Si to 2 Cu; H to 1 Cu (×2)"}}, "at_the_top": {"bonds_to_the_slab_Å": {"Cu1–Cu(s)": [2.33, 2.33, 2.7, 2.81], "Si3–Cu(s)": [2.36, 2.36], "H4–Cu(s)": [1.63], "H6–Cu(s)": [1.63]}, "own_bonds_Å": {"Cl2–Si3": 2.11, "Si3–H4": 1.68, "Si3–H5": 1.49, "Si3–H6": 1.68}, "bader_charge_e": -0.13, "bader_charges_e": {"Cu1": 0.03, "Cl2": -0.74, "Si3": 2.14, "H4": -0.47, "H5": -0.63, "H6": -0.47}, "work_function_eV": {"clean": 5.02, "with_it": 4.76}, "d_band_centre_of_the_bonded_atoms_when_clean_eV": -2.44, "largest_move_of_a_slab_atom_Å": 0.13, "wavenumbers_cm-1": "32i 38 57 91 113 166 181 218 429 452 513 690 694 1049 1072 1357 1405 2151", "structure_Å": "Cu1 0.00 0.00 1.83; Cl2 -0.99 3.54 3.09; Si3 -2.58 4.44 2.03; H4 -3.40 3.01 1.67; H5 -3.53 4.97 3.05; H6 -1.77 5.87 1.67; Cu(s) 0.63 1.20 -0.07; Cu(s) 1.79 -1.01 0.09; Cu(s) -1.90 1.07 0.06; Cu(s) -0.73 -1.14 -0.06; Cu(s) -1.97 5.60 0.07; Cu(s) -3.25 3.31 0.07"}}, "run_times": ["a search for a fragment's poses with the learned potential PET-MAD (66 atoms): 199 s on 16 vCPUs (AMD EPYC).", "a search for a step's saddles with the learned potential PET-MAD (70 atoms): 1,504 s on 16 vCPUs (Intel Xeon).", "rev-vdW-DF2 search for a saddle and its ends in our DFT code, with the learned potential PET-MAD choosing the steps (70 atoms): 483 s on 16 vCPUs (AMD EPYC).", "rev-vdW-DF2 relaxation of a slab in our DFT code (64 atoms): 33 s on 16 vCPUs (AMD EPYC).", "rev-vdW-DF2 single point on a slab in our DFT code, with a search for lower electronic states, 3 runs (64 to 70 atoms): 61 to 590 s each on 16 vCPUs (AMD EPYC, Intel Xeon).", "r²SCAN+rVV10 single point on a slab in our DFT code, with a search for lower electronic states, 2 runs (64 to 70 atoms): 156 to 190 s each on 16 vCPUs (AMD EPYC).", "optB88-vdW single point on a slab in our DFT code, with a search for lower electronic states, 2 runs (64 to 70 atoms): 51 to 168 s each on 16 vCPUs (AMD EPYC, Intel Xeon).", "RPBE single point on a slab in our DFT code, with a search for lower electronic states, 2 runs (64 to 70 atoms): 42 to 185 s each on 16 vCPUs (AMD EPYC, Intel Xeon).", "searches for saddles and their ends with a learned potential, and not DFT (70 atoms): 21 s on one shared H100.", "rev-vdW-DF2 force constants of an adsorbate by finite differences in our DFT code (70 atoms): 723 s on 16 vCPUs (Intel Xeon)."]}